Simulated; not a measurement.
{"series": "Single impacts of Ar at 25 eV on bare GaN(10-10), along the normal", "what_changes": "the aim", "about": "These values are gathered from the members' own records, and the series may have further members that aren't given here. A pair of members is compared in the methods that have both. The methods disagree on it if two put it in opposite orders, each by more than any stated margin, and it's otherwise too close to tell if one is within that margin. Signs are counted likewise. A percentage is null where the mean size is within the margin. Agreement between methods doesn't show that they're right.", "quantities": [{"quantity": "the share of its energy that the projectile takes away, in %", "methods_and_checks": ["Each value is from one trajectory of a neutral atom into a slab at rest, by Born–Oppenheimer dynamics in VASP in the functional that is named. It hasn't been checked against measurements. The periodic cells are small, which can change what leaves and the damage. Such cells were tested against much larger ones with Ar, on a learned potential. Where either cell lost an atom off its top, both lost as many in about 70%. The counts of broken bonds differed by 28% of their mean. Bonds are judged by distance."], "members": [{"member": "a point 0.1 Å from the highest Ga atom", "note": "In r²SCAN: The Ar is reflected, and keeps 4.30 eV (17.2% of its energy). Nothing else leaves within 538 fs. No bond is left broken or new. Its own record lists a doubt.", "r²SCAN": 17.2}, {"member": "a point 0.1 Å from the highest atom, which is N", "note": "In r²SCAN: The Ar is reflected, and keeps 1.36 eV (5.4% of its energy). Nothing else leaves within 369 fs. The computing time ran out before the impact was over, so the slab wasn't relaxed. The run in r²SCAN was stopped early, at 369 fs. Its own record lists a doubt.", "r²SCAN": 5.4}, {"member": "a point 0.1 Å from the middle of the widest gap between the top atoms", "note": "In r²SCAN: The Ar is reflected, and keeps 5.55 eV (22.2% of its energy). Nothing else leaves within 459 fs. No bond is left broken or new.", "r²SCAN": 22.2}, {"member": "point 1 of an evenly scattered sequence", "note": "In r²SCAN: The Ar is reflected, and keeps 3.41 eV (13.7% of its energy). Nothing else leaves within 368 fs. No bond is left broken or new.", "r²SCAN": 13.7}, {"member": "point 2 of an evenly scattered sequence", "note": "In r²SCAN: The Ar is reflected, and keeps 5.00 eV (20.0% of its energy). Nothing else leaves within 500 fs. No bond is left broken or new.", "r²SCAN": 20.0}]}, {"quantity": "the projectile's greatest depth beneath the host's highest atom, in Å", "methods_and_checks": ["Each value is from one trajectory of a neutral atom into a slab at rest, by Born–Oppenheimer dynamics in VASP in the functional that is named. It hasn't been checked against measurements."], "members": [{"member": "a point 0.1 Å from the highest Ga atom", "note": "Its own record lists a doubt.", "r²SCAN": -1.02}, {"member": "a point 0.1 Å from the highest atom, which is N", "note": "The run in r²SCAN was stopped early, at 369 fs. Its own record lists a doubt.", "r²SCAN": -0.27}, {"member": "a point 0.1 Å from the middle of the widest gap between the top atoms", "r²SCAN": 1.53}, {"member": "point 1 of an evenly scattered sequence", "r²SCAN": 0.57}, {"member": "point 2 of an evenly scattered sequence", "r²SCAN": -0.51}]}, {"quantity": "the greatest kinetic energy of any of the slab's atoms, in eV", "methods_and_checks": ["Each value is from one trajectory of a neutral atom into a slab at rest, by Born–Oppenheimer dynamics in VASP in the functional that is named. It hasn't been checked against measurements."], "members": [{"member": "a point 0.1 Å from the highest Ga atom", "note": "Its own record lists a doubt.", "r²SCAN": 17.26}, {"member": "a point 0.1 Å from the highest atom, which is N", "note": "The run in r²SCAN was stopped early, at 369 fs. Its own record lists a doubt.", "r²SCAN": 9.02}, {"member": "a point 0.1 Å from the middle of the widest gap between the top atoms", "r²SCAN": 2.23}, {"member": "point 1 of an evenly scattered sequence", "r²SCAN": 2.66}, {"member": "point 2 of an evenly scattered sequence", "r²SCAN": 5.84}]}, {"quantity": "the potential energy at the step with the greatest force on the projectile, in eV", "methods_and_checks": ["Single points in VASP on structures from one r²SCAN trajectory for each member, counted from the slab at rest and the projectile far away. All the methods share those structures, and what an impact leaves is partly chance, so their agreement doesn't make a jump between members a trend. No such energy has been checked against a measurement."], "members": [{"member": "a point 0.1 Å from the highest Ga atom", "note": "Its own record lists a doubt.", "r²SCAN": 17.11, "r²SCAN+rVV10": 16.91, "PBEsol": 16.47, "RPBE": 17.77}, {"member": "a point 0.1 Å from the highest atom, which is N", "note": "The run in r²SCAN was stopped early, at 369 fs. Its own record lists a doubt.", "r²SCAN": 11.03, "r²SCAN+rVV10": 10.78, "PBEsol": 10.1, "RPBE": 11.43}, {"member": "a point 0.1 Å from the middle of the widest gap between the top atoms", "r²SCAN": 13.62, "r²SCAN+rVV10": 13.38, "PBEsol": 12.71, "RPBE": 14.48}, {"member": "point 1 of an evenly scattered sequence", "r²SCAN": 13.82, "r²SCAN+rVV10": 13.59, "PBEsol": 12.93, "RPBE": 14.64, "HSE06": 13.87}, {"member": "point 2 of an evenly scattered sequence", "r²SCAN": 16.56, "r²SCAN+rVV10": 16.33, "PBEsol": 15.52, "RPBE": 17.25}], "agreement": {"margin": 0.2, "all methods": {"on_each_member's_sign": {"agree": 5, "disagree": 0}, "on_each_pair's_order": {"agree": 9, "disagree": 0, "too_close_to_tell": 1}}, "r²SCAN+rVV10 against r²SCAN": {"on_each_member's_sign": {"agree": 5, "disagree": 0}, "on_each_pair's_order": {"agree": 9, "disagree": 0, "too_close_to_tell": 1}, "mean_difference": -0.23, "mean_absolute_difference_as_percent_of_the_mean_size": 1.6, "mean_absolute_difference_in_changes_between_members_as_percent_of_their_mean_size": 0.7}, "PBEsol against r²SCAN": {"on_each_member's_sign": {"agree": 5, "disagree": 0}, "on_each_pair's_order": {"agree": 9, "disagree": 0, "too_close_to_tell": 1}, "mean_difference": -0.882, "mean_absolute_difference_as_percent_of_the_mean_size": 6.1, "mean_absolute_difference_in_changes_between_members_as_percent_of_their_mean_size": 5.6}, "RPBE against r²SCAN": {"on_each_member's_sign": {"agree": 5, "disagree": 0}, "on_each_pair's_order": {"agree": 9, "disagree": 0, "too_close_to_tell": 1}, "mean_difference": 0.686, "mean_absolute_difference_as_percent_of_the_mean_size": 4.8, "mean_absolute_difference_in_changes_between_members_as_percent_of_their_mean_size": 7.2}}}]}